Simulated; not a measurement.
{"formula": "Ba2Ga3Al6", "space_group": "P-62m", "property": "orbital make-up of the electronic states", "method": {"name": "r²SCAN, with Löwdin's projections of the states", "program": "our DFT code", "known_error": "In our tests on 61 crystals, our DFT code and VASP agreed within 0.05 eV on a centre and 1 point on a share nine times in ten, but another choice of orbitals often changes a share by 10 to 60% of itself, and typically moves a centre by 0.1 eV, or by 0.3 for an early metal's d and 0.7 for a metal's p."}, "notes": ["Our DFT code projects the states on free atoms' orbitals, made orthogonal by Löwdin's method, and our own script averages over energy, so counts and shares are approximate.", "A shell's centre is the mean energy of the middle 80% of its filled states, over all its element's atoms, and its marks are the means around their 10% and 90% points. Its count includes its share of the bonds, so a formally empty shell has one too.", "Energies are from the Fermi level, and states are counted down to −17 eV. A shell may have gaps between its marks, so its centre is a mean and needn't be a level. Weight in a distant band can pull a mark far out, and the centre too.", "Densities of states are of both spins, and are converged to about 5%, except beside narrow peaks and in dips. Those at the Fermi level are averaged over about 0.1 eV, so beside a steep edge they take in its tail.", "The rest of the states lies in shells that aren't named, such as most elements' outer s, or in no orbital, as between the atoms. Most metals' empty p shells aren't projected on, so their neighbours' counts and shares take in part of that weight.", "The empty d shell of Ba is projected on for the shares, and not for the counts.", "The d shell of Ba is wide enough to take in part of the neighbours' states, so its weight at the Fermi level can be too high.", "These states are calculated without spin–orbit coupling, which would split Ba 5p."], "structure": {"cell": {"a": 8.043, "c": 4.412}, "sites": [["Ba", "2c", "1/3", "2/3", 0], ["Ga", "3g", 0.3624, 0, 0.5], ["Al", "3f", 0.1877, 0, 0], ["Al", "3g", 0.7071, 0, 0.5]], "relaxed_in": "r²SCAN", "starting_structure": "a calculated one from the Alexandria database"}, "values": {"filled_shells": {"Ba 5p": {"electrons_per_atom": 5.9, "centre_eV": -13.73, "lower_mark_eV": -13.9, "upper_mark_eV": -12.1}, "Ga 4s": {"electrons_per_atom": 1.2, "centre_eV": -6.81, "lower_mark_eV": -9.2, "upper_mark_eV": -2.7}, "Ga 4p": {"electrons_per_atom": 2.6, "centre_eV": -3.08, "lower_mark_eV": -7.5, "upper_mark_eV": -1.0}, "Al 3p": {"electrons_per_atom": 2.1, "centre_eV": -3.67, "lower_mark_eV": -8.7, "upper_mark_eV": -1.0}}, "states_at_the_fermi_level_per_eV_per_atom": 0.3, "mean_states_per_eV_per_atom_in_ranges_from_the_fermi_level": {"−1.5 to 0 eV": 0.26, "−0.3 to 0 eV": 0.31, "0 to 0.3 eV": 0.32, "0 to 1.5 eV": 0.46}, "shares_at_the_fermi_level_percent": {"Al 3p": 32, "Ba 5d": 26, "Ga 4p": 16, "Ga 4s": 5, "the rest": 21}, "states_at_the_fermi_level_per_eV_per_atom_of_its_element": {"Ba 5d": 0.42, "Ga 4s": 0.058, "Ga 4p": 0.17, "Al 3p": 0.17}}, "ground_state": {"method": "r²SCAN", "program": "our DFT code", "energy_above_hull_meV_per_atom": 56, "magnetic_order": "none"}, "notes_on_the_results": {"notes": ["Within 1.5 eV of the Fermi level the density of states, per eV and atom and averaged over about 0.1 eV, is highest (0.76) at +1.15 eV. Within 1.5 eV of the Fermi level it is lowest (0.20) at −0.65 eV."]}, "run_times": {"this_property": ["Our DFT code, r²SCAN single point with density of states, 2 runs (11 atoms, 200 k-points, 1,500-point k-mesh for the density of states): 17 to 26 s each on 16 vCPUs.", "Of these, the runs added for the analysis of the shells (methods run: r²SCAN) used 4.5 vCPU-minutes.", "Of these, the runs added for the analysis of the Fermi level (methods run: r²SCAN) used 6.9 vCPU-minutes.", "A calculation may also rest on runs that weren't added for it."]}}